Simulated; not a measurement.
{"formula": "CuFeO2", "space_group": "R-3m", "property": "the optical frequencies, with the atoms that move in each", "method": {"name": "lattice dynamics at Γ, starting from the crystal as relaxed in rVV10", "program": "VASP 6.6.1", "run_in": "rVV10", "as_run": ["VASP calculated the vibrations at Γ from displacements in rVV10, for the relaxed crystal, in its magnetic order."], "in_general": "The harmonic frequencies at the zone centre of the primitive cell are calculated in the ground state's own method and magnetic order, for a metal or an insulator. They leave out the longitudinal shift, anharmonicity and the rest of the zone, so they can't show that a crystal is stable. Against 15 or more crystals' measurements, r²SCAN's and HSE06's highest frequency was typically 2 or 3% off, more if soft. Our DFT code gives the force constants, or VASP the forces on displaced atoms, from which our own scripts take them. The scripts impose the crystal's symmetry and the acoustic sum rule, and find the modes.", "caveats": ["The ground state's runs didn't search the filling of the open d or f shell, so a state of lower energy, perhaps with a gap, may have been missed."]}, "notes": ["VASP calculated the vibrations at Γ from displacements in rVV10, for the relaxed crystal, in its magnetic order."], "structure": {"cell": {"a": 2.862, "c": 17.437}, "sites": [["Cu", "3a", 0, 0, 0], ["Fe", "3b", 0, 0, 0.5], ["O", "6c", 0, 0, 0.1076]], "relaxed_in": "rVV10", "starting_structure": "a measured one from the Crystallography Open Database"}, "values": {"lowest_optical_vibration_at_Γ_in_cm⁻¹": 135, "highest_vibration_at_Γ_without_the_longitudinal_shift_in_cm⁻¹": 648}, "notes_on_the_results": {"notes": ["Optical vibrations at Γ in cm⁻¹, each with the element that has the largest share of its kinetic energy: 135 (×2, 58% Cu), 354 (50% Cu), 416 (×2, 100% O), 551 (×2, 69% O), 618 (100% O), 648 (78% O).", "Each element's frequency in cm⁻¹, if one of its atoms moved in every primitive cell, all in step, with the other atoms held, as a root mean square over sites and directions: Cu 199, Fe 327 and O 496. That leaves out the forces between an atom and its own copies, the nearest 2.9 Å away, so an atom that moved alone could be far faster. The root mean square of all the frequencies at Γ, with the three acoustic ones as zero, is 400 cm⁻¹."]}, "run_times": {"this_calculation": ["VASP, rVV10 forces in one displaced cell for Γ phonons, 6 runs (4 atoms, 6,125 k-points, spin-polarised): 21 to 33 min each on 16 vCPUs (AMD EPYC), summing to 2.8 h."]}}